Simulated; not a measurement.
{"formula": "HfTi5Ru4", "space_group": "P4/mmm", "property": "optical response and colour of a metal", "method": {"name": "r²SCAN", "program": "dft", "known_error": "In our tests on 21 metals, its reflectance near 633 nm missed the measured one by 4 percentage points in the median, but by 19 to 28 in copper, TiN and AuAl₂, and in an earlier test by 38 in VN."}, "notes": ["The spectrum is that of independent particles, without local fields or spin–orbit coupling. The free electrons' damping isn't calculated, but taken as 0.1 eV. The transitions between bands are smeared by 0.1 eV, and their lifetimes, which would smooth peaks and dips, are left out.", "A reflectance is a flat surface's at normal incidence, and the colour is that of its mirror reflection in daylight. They and ε are means over polarisations. The film is free-standing and has that mean ε, and the sunlight is AM1.5G. The sphere is far smaller than the wavelength, and a value for a range is a mean over photon energy.", "The lowest plasmon is taken as the first energy at which ε₁ rises through zero with an ε₂ under 2, or under 5 if that zero is sharp. The strongest peak of energy loss can lie far higher. Over 8 eV ε₁ often grazes zero, so the plasmon can be many eV wide, and another zero could have counted. Its energy hasn't been tested against measurement."], "values": {"unscreened_plasma_energy_of_free_electrons_eV": 3.44, "least_unscreened_plasma_energy_over_polarisations_eV": 2.51, "polarisation_of_plasmon_and_onset": "across c", "lowest_plasmon_eV": 10.89, "interband_onset_eV": null, "reflectance_percent": {"450 nm": 60, "550 nm": 57, "633 nm": 57, "650 nm": 56}, "permittivity_at_633_nm": {"ε1": 16, "ε2": 33}, "interband_ε2": {"0.5 eV": 75, "0.75 eV": 34, "1 eV": 33, "1.25 eV": 28, "1.5 eV": 24, "2 eV": 34, "3 eV": 25, "5 eV": 13}, "colour_CIELAB": {"L*": 80, "a*": 1, "b*": -2, "C*": 2}, "sunlight_absorbed_by_an_opaque_piece_percent": 42, "daylight_through_a_10_nm_film_percent": 13, "width_of_hyperbolic_range_eV": 0.0, "absorption_of_a_small_sphere_in_water_um2_per_um3": {"400 to 700 nm": 7.8, "700 to 1350 nm": 3.9}, "mean_interband_ε2_from_800_to_2500_nm": 34}, "structure": {"cell": {"a": 3.078, "c": 16.234}, "sites": [["Hf", "1a", 0, 0, 0], ["Ti", "1d", 0.5, 0.5, 0.5], ["Ti", "2h", 0.5, 0.5, 0.1243], ["Ti", "2h", 0.5, 0.5, 0.3114], ["Ru", "2g", 0, 0, 0.2168], ["Ru", "2g", 0, 0, 0.4058]], "relaxed_in": "r²SCAN", "starting_structure": "a calculated one from the Alexandria database"}, "ground_state": {"method": "r²SCAN", "program": "dft", "energy_above_hull_meV_per_atom": 37, "magnetic_order": "none"}, "notes_on_the_results": {"notes": ["The free electrons' plasma energy is 3.44 eV (3.8 across c and 2.5 along c). The plasmon is given for light polarised across c, where the crystal conducts best. That polarisation's ε₁ first rises through zero at 0.88 eV, but with an ε₂ of 27 that is too damped to count as a plasmon. The lowest zero that is sharp, or has little loss, is the plasmon at 10.89 eV.", "Up to 8 eV, the mean ε₂ of the transitions between bands has a local peak of 34 at 2.0 eV. For light polarised across c, the ε₂ of the transitions between bands is already over 1 at 0.3 eV, the lowest energy that is looked at, so no onset is given. A clear window, in which it stays under 1 just above the plasmon, is looked for only where the plasmon lies under 5 eV.", "At 633 nm, depending on the polarisation, it reflects 58% across c and 55% along c, a contrast of 3 points.", "The absorption of a small sphere of it in water has no strong, clear peak between 0.5 and 5 eV, but rises to 37 μm² per μm³ by 5 eV. The sphere's plasmon needs ε₁ near −3.5 and a small ε₂.", "From 3.29 eV to 3.77 eV, ε₁ is negative for one polarisation and positive for another, and that is the widest of several such stretches. But to count as hyperbolic it has to be larger in size than ε₂ in both, and no such range is 0.05 eV wide. Within that stretch it comes nearest at 3.52 eV, where ε is −2.7 + 24i across c and 1.7 + 22i along c."]}, "run_times": {"this_property": ["r²SCAN single point with independent-particle optics (10 atoms, 392 k-points, 173 bands, k·p interpolation between the k-points): 1.9 min on 4 vCPUs (AMD EPYC)."]}}